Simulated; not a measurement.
{"film": "amorphous Ga₂O₃", "defect": "an oxygen vacancy", "method": "Plane-wave PAW DFT in VASP 6.6.1, with the potentials In_d, Ga_d_GW, Zn, O and H, at 450 eV, in a periodic amorphous cell of about 72 metal atoms, made self-consistent at the one k-point (¼, ¼, ¼). Each run begins with a rough one in PBEsol, which in a charged cell gives a BRMIX warning, as it starts from neutral atoms. Every run is a single point at a structure that r²SCAN relaxed in our DFT code, in a cell that a learned potential had quenched. A defect's structure is a minimum from a search about one site. It needn't be the lowest there, nor its charge the stable one. The cell has one defect for about 100 O, and a uniform background cancels any charge. Its O are matched to the perfect film's by the least movement, which also names any vacant site, and a distance from the defect is from the nearest of that site and its H. The O K edge is the absorption of X-rays by one O's 1s electron, in the dipole approximation, as the mean of three polarisations. The cell is made self-consistent, without spin, with a whole 1s electron or half of one taken from that O and from the cell, in the meta-GGA r²SCAN or LAK. With that density held, the empty levels are found at four special k-points. A line's energy is its level, plus the cost in total energy of the whole hole in the same functional, plus one constant for each method, which puts crystalline ZnO's highest peak at 537.6 eV, the median of seven published spectra, which span 1.1 eV. Lines are Gaussians, 1 eV wide at half height, and there are no vibrations or excitations of a second electron. Everything is for 528 to 548 eV. The edge is where the cross-section first reaches 0.25 Mb, the mean energy is weighted by it, and a peak is a maximum that stands out by 3% of the highest. An initial-state shift is the depth of r²SCAN's 1s level with no hole, less the mean in the perfect cell. For that, the levels of the half of the atoms that lie furthest from the defect are aligned with the perfect cell's. The O is the hydroxyl's, or at a vacancy the one within 4 Å whose level the vacancy changes most, up or down. It's compared with the O at the same site of the perfect film. A film's spectrum would be the mean over all its O. The initial-state shifts aren't corrected for the charged defect's periodic images or background. In, Ga and Zn count as bonded to O within 2.65, 2.35 and 2.5 Å, and to H within 2.45, 2.2 and 2.25, and H to O within 1.3.", "film's_making": "The film is modelled by 8 cubic, periodic and stoichiometric cells of 180 atoms, with no surface and no hydrogen of their own. A learned potential cooled each from a melt, at 10 K/ps from 1,900 to 700 K, at no pressure. r²SCAN relaxed the cells to zero pressure, though a cube keeps a shear stress of about 1 GPa, and aged them: it put a vacancy (neutral, and +2) or a proton at each O, or a hydride beside each metal atom, relaxed, undid that and relaxed again, and kept any form that was over 0.04 eV lower with no O–O or metal–metal bond. A wider search can still find lower ones. A sputtered or ALD film isn't made so, and its structure may differ.", "known_errors": "At three sites in r²SCAN with a whole hole, a 3×3×3 mesh in place of the four k-points changed the cross-section by 1% on average, and moved the edge and peaks by at most 0.1 eV, though a faint peak can come or go. No larger cell was tried, and no second code has repeated a spectrum.", "lab_check": "Six measured peaks of crystalline β-Ga₂O₃, In₂O₃ and Mg(OH)₂ were compared with our nearest ones. On the scale that we had fixed beforehand, from the highest peaks of ZnO and MgO, r²SCAN's with a whole hole were 1.0 eV off on average, or 30% of the peaks' spacing, which misses our bar of 15%. That matched different peaks of MgO, so after seeing the spectra we set the scale here on ZnO alone. On it the miss is 0.5 eV (15%) with a whole hole in either functional, which is no fresh test. Half a hole does as well on the oxides, but gives no separate first peak in the hydroxide. The heights weren't checked, and we found no measured spectrum of a film like these or of a defect.", "series": "O K edges: oxygen vacancies in amorphous Ga₂O₃", "cell": {"name": "cell 1, site 107", "atoms_with_no_defect": "Ga72 O108", "side_Å": 12.95, "film's_density_g/cm³": 5.26}, "charge": "+2", "metals_about_the_vacant_site_in_the_perfect_film": "Ga2", "atoms_within_4_Å_of_the_defect_or_described_below,_by_their_numbers_in_this_cell,_xyz_in_Å": "the vacant site: 0.00 0.00 0.00; O 76: -1.08 -0.80 1.45; Ga 59: 0.60 -0.66 2.28; O 155: 1.73 0.62 1.67; Ga 9: -2.33 0.61 1.30; Ga 44: 1.04 -2.77 -0.12; O 174: 1.30 -2.05 -1.72; O 83: 1.64 -2.02 1.48; O 142: -0.78 -3.08 0.16; O 84: -2.63 1.83 0.00; Ga 41: 3.20 0.04 0.65; O 100: -1.76 -1.72 -2.19; O 103: 3.24 -0.26 -1.10; O 157: 0.28 -0.11 -3.45; Ga 22: -0.07 -1.82 -2.95; O 96: 2.04 2.50 -1.39; Ga 15: -2.00 -2.50 1.73; O 78: -0.68 3.23 1.59; O 99: -1.90 1.11 3.03; Ga 38: -2.32 -2.86 -0.91; O 141: -3.30 -2.02 0.45", "O": "atom 76", "is": "the most changed O within 4 Å", "neighbours_(and_how_many_O_each_metal_has)": "Ga at 1.88 Å (4 O), Ga at 1.89 Å (4 O), Ga at 1.95 Å (5 O)", "from_the_defect_Å": 1.97, "in_the_perfect_film": "Ga at 1.83 Å (5 O), Ga at 1.83 Å (5 O), Ga at 1.95 Å (5 O)", "moved_from_there_Å": 1.45, "initial-state_shift_in_r²SCAN_eV": 0.78, "of_which_the_change_from_the_perfect_film_eV": 1.1, "absorption_in_the_perfect_film": {"cross-section_in_Mb_at_every_0.5_eV_from_528_eV": {"r²SCAN, whole hole": "0.00 0.00 0.00 0.00 0.00 0.00 0.00 0.00 0.02 0.07 0.19 0.41 0.67 0.96 1.21 1.18 0.97 0.84 0.88 0.82 0.72 0.74 0.74 0.69 0.71 0.73 0.61 0.50 0.44 0.38 0.38 0.41 0.45 0.49 0.51 0.52 0.51 0.44 0.39 0.36 0.36", "r²SCAN, half a hole": "0.00 0.00 0.00 0.00 0.00 0.00 0.00 0.02 0.04 0.10 0.19 0.31 0.44 0.66 0.94 1.12 1.04 0.96 1.01 0.97 0.92 0.94 0.88 0.81 0.88 0.92 0.79 0.66 0.56 0.50 0.49 0.50 0.53 0.59 0.63 0.64 0.59 0.52 0.47 0.44 0.43", "LAK, whole hole": "0.00 0.00 0.00 0.00 0.00 0.00 0.00 0.01 0.02 0.08 0.21 0.42 0.64 0.92 1.17 1.15 0.97 0.85 0.86 0.77 0.66 0.69 0.71 0.65 0.67 0.71 0.62 0.49 0.41 0.36 0.35 0.39 0.44 0.49 0.51 0.50 0.49 0.44 0.39 0.37 0.35"}, "peaks_in_eV_(and_Mb)": {"r²SCAN, whole hole": "535.1 (1.23), 538.7 (0.75), 540.3 (0.73), 545.6 (0.52)", "r²SCAN, half a hole": "535.5 (1.12), 537.1 (1.02), 540.3 (0.93), 545.3 (0.64)", "LAK, whole hole": "535.2 (1.19), 538.8 (0.71), 540.4 (0.71), 545.0 (0.51)"}, "edge_eV": {"r²SCAN, whole hole": 533.15, "r²SCAN, half a hole": 533.27, "LAK, whole hole": 533.11}, "mean_energy_eV": {"r²SCAN, whole hole": 539.37, "r²SCAN, half a hole": 539.84, "LAK, whole hole": 539.37}}, "absorption_with_the_defect": {"cross-section_in_Mb_at_every_0.5_eV_from_528_eV": {"r²SCAN, whole hole": "0.00 0.00 0.00 0.00 0.00 0.00 0.00 0.00 0.03 0.09 0.32 1.00 1.63 1.47 1.02 0.81 0.69 0.59 0.60 0.63 0.54 0.51 0.59 0.68 0.66 0.59 0.52 0.46 0.46 0.51 0.60 0.67 0.58 0.45 0.37 0.36 0.36 0.38 0.38 0.40 0.46", "r²SCAN, half a hole": "0.00 0.00 0.00 0.00 0.00 0.00 0.00 0.01 0.04 0.10 0.24 0.56 1.09 1.44 1.40 1.15 0.88 0.75 0.73 0.71 0.65 0.64 0.75 0.83 0.78 0.73 0.66 0.57 0.55 0.59 0.70 0.81 0.74 0.56 0.46 0.43 0.45 0.43 0.42 0.48 0.54", "LAK, whole hole": "0.00 0.00 0.00 0.00 0.00 0.00 0.00 0.01 0.03 0.10 0.41 1.13 1.60 1.32 0.94 0.80 0.68 0.57 0.56 0.53 0.46 0.48 0.58 0.66 0.63 0.57 0.50 0.44 0.44 0.47 0.57 0.66 0.60 0.47 0.38 0.35 0.35 0.37 0.37 0.39 0.45"}, "peaks_in_eV_(and_Mb)": {"r²SCAN, whole hole": "534.1 (1.67), 537.4 (0.63), 539.6 (0.69), 543.4 (0.67)", "r²SCAN, half a hole": "534.6 (1.46), 539.5 (0.83), 543.6 (0.81)", "LAK, whole hole": "534.0 (1.60), 539.6 (0.67), 543.6 (0.66)"}, "edge_eV": {"r²SCAN, whole hole": 532.91, "r²SCAN, half a hole": 533.03, "LAK, whole hole": 532.82}, "mean_energy_eV": {"r²SCAN, whole hole": 539.01, "r²SCAN, half a hole": 539.41, "LAK, whole hole": 538.99}}, "change_from_the_perfect_film_eV": {"edge": {"r²SCAN, whole hole": -0.24, "r²SCAN, half a hole": -0.24, "LAK, whole hole": -0.29}, "mean energy": {"r²SCAN, whole hole": -0.36, "r²SCAN, half a hole": -0.43, "LAK, whole hole": -0.39}}, "run_times": ["r²SCAN ground state, with core levels and field gradients, in VASP, 2 runs (179 to 180 atoms): 492 to 863 s each on 16 vCPUs (AMD EPYC).", "r²SCAN single point with a core hole, and its absorption at that density, in VASP, 2 runs (179 to 180 atoms): 2,372 to 2,439 s each on 16 vCPUs (AMD EPYC).", "r²SCAN single point with half a core hole, and its absorption at that density, in VASP, 2 runs (179 to 180 atoms): 1,792 to 2,343 s each on 16 vCPUs (AMD EPYC, Intel Xeon).", "LAK single point with a core hole, and its absorption at that density, in VASP, 2 runs (179 to 180 atoms): 2,802 to 2,932 s each on 16 vCPUs (AMD EPYC, Intel Xeon).", "LAK ground state, with core levels and field gradients, in VASP, 2 runs (179 to 180 atoms): 473 to 582 s each on 16 vCPUs (AMD EPYC, Intel Xeon)."]}